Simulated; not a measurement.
{"formula": "La2YIn3", "space_group": "P4/mmm", "property": "plasma frequency and Fermi velocity", "method": {"name": "r²SCAN", "program": "The DFT code and BoltzTraP2 26.3.1", "known_error": "In our tests on 28 metals, its plasma frequencies missed the measured ones by 13% in the median and were mostly too high, most of all in the magnets Fe and FeSn, at 1.7 and 2.6 times the measured."}, "notes": ["BoltzTraP2 interpolated the bands from 300 irreducible k-points. The sums over the Fermi surface are at 300 K, without spin–orbit coupling. The plasma frequency is Drude's, unscreened. All electrons are taken to have one mean free path λ, which isn't calculated. Correlations that make electrons heavier are left out."], "values": {"plasma_frequency_eV": 3.15, "rms_fermi_velocity_1e5_m_per_s": 4.85, "resistivity_times_mean_free_path_1e-16_ohm_m2": 28.8, "lowest_plasma_frequency_eV": 2.5, "highest_plasma_frequency_eV": 3.43, "resistivity_times_mean_free_path_along_best_axis_1e-16_ohm_m2": 23.9, "resistivity_times_mean_free_path_along_worst_axis_1e-16_ohm_m2": 48.9}, "structure": {"cell": {"a": 3.871, "c": 11.782}, "sites": [["La", "2g", 0, 0, 0.326], ["Y", "1a", 0, 0, 0], ["In", "1d", 0.5, 0.5, 0.5], ["In", "2h", 0.5, 0.5, 0.1484]], "relaxed_in": "r²SCAN", "starting_structure": "a calculated one from the Alexandria database"}, "ground_state": {"method": "r²SCAN", "program": "dft", "energy_above_hull_meV_per_atom": 18, "magnetic_order": "none"}, "notes_on_the_results": {"notes": ["The plasma frequency is 3.43 eV in the ab plane and 2.50 along c, with a root mean square of 3.15. On their own k-mesh, these sums have 0.47 states per eV and atom at the Fermi level.", "The resistivity times λ is 23.9 × 10⁻¹⁶ Ω m² in the ab plane and 48.9 along c, with a harmonic mean of 28.8."]}, "run_times": {"this_property": ["r²SCAN single point with band energies, 2 runs (6 atoms, 256 k-points): 13 s (bands at 56 k-points) and 15 s (bands at 126 k-points) on 4 vCPUs (AMD EPYC).", "r²SCAN single point with band energies, 3 runs (6 atoms, 256 k-points): from 8 s (bands at 300 k-points) to 14 s (bands at 320 k-points) on 16 vCPUs (AMD EPYC), summing to 34 s.", "BoltzTraP2, band interpolation and Boltzmann transport, 3 runs (6 atoms, 7 bands): from 10 s (56 irreducible k-points) to 13 s (126 irreducible k-points) on 4 vCPUs (AMD EPYC), summing to 34 s.", "Together these used 13 vCPU-minutes."]}}